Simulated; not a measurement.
{"formula": "TlCdVCl6", "space_group": "C2/c", "property": "orbital make-up of the electronic states", "method": {"name": "r²SCAN+U+rVV10 (U = 1 eV on V), with Löwdin's projections of the states", "program": "our DFT code", "known_error": "In our tests on eleven compounds of Cr to Ni, VASP's U, which acts on other orbitals than our DFT code's, gave the d states 1 to 9 points more of the valence edge, in one made the lowest empty state another band's, and moved the d states' centre up by up to 0.4 eV and the anion's p down by up to 0.6 in the five where those were compared, while another choice of orbitals often changes a share by 10 to 60% of itself."}, "notes": ["Our DFT code projects the states on free atoms' orbitals, made orthogonal by Löwdin's method, and our own script averages over energy, so counts and shares are approximate.", "A shell's centre is the mean energy of the middle 80% of its filled states, over all its element's atoms, and its marks are the means around their 10% and 90% points. Its count includes its share of the bonds, so a formally empty shell has one too.", "In our tests against measurement (in arXiv:1505.05245 and arXiv:2007.11150), r²SCAN put the d states of Zn and Cd 1.6 to 3.2 eV too high.", "Energies are from the valence-band top, and states are counted down to −17 eV. A shell may have gaps between its marks, so its centre is a mean and needn't be a level. Weight in a distant band can pull a mark far out, and the centre too.", "The U lowers the filled states of the shell that it acts on and raises the empty ones, so these figures depend on its size.", "The shares of the highest filled and the lowest empty state are means over any states that are degenerate with them. Those within 0.3 eV can differ, since a flatter band nearby can outweigh that state.", "The rest of the states lies in shells that aren't named, such as most elements' outer s, or in no orbital, as between the atoms. Most metals' empty p shells aren't projected on, so their neighbours' counts and shares take in part of that weight.", "These states are calculated without spin–orbit coupling, which would split Tl 6p.", "The remaining notes are on the crystal's structure and ground state.", "In our tests on five chlorides and bromides, the gap in r²SCAN with a U was up to 1.5 eV too narrow.", "r²SCAN+U+rVV10 can choose the wrong magnetic order, or give one to a crystal that really has none.", "With a U, an order of the d orbitals can distort a crystal far more than it really does."], "caution": "The crystal's structure or ground state is in some doubt; see the notes after the results.", "values": {"filled_shells": {"Tl 6s": {"electrons_per_atom": 2.0, "centre_eV": -2.96, "lower_mark_eV": -4.7, "upper_mark_eV": -0.4}, "Tl 6p": {"electrons_per_atom": 0.7, "centre_eV": null, "lower_mark_eV": null, "upper_mark_eV": -1.5}, "Cd 4d": {"electrons_per_atom": 10.0, "centre_eV": -7.23, "lower_mark_eV": -7.3, "upper_mark_eV": -6.7}, "V 3d": {"electrons_per_atom": 3.4, "centre_eV": -1.82, "lower_mark_eV": -4.9, "upper_mark_eV": -0.1}, "Cl 3p": {"electrons_per_atom": 5.5, "centre_eV": -2.35, "lower_mark_eV": -4.0, "upper_mark_eV": -1.0}}, "shares_within_0.3_eV_of_the_valence_band_top_percent": {"V 3d": 59, "Cl 3p": 34, "Tl 6s": 4, "Tl 6p": 1, "the rest": 1}, "shares_within_0.3_eV_of_the_conduction_band_bottom_percent": {"V 3d": 84, "Cl 3p": 12, "Tl 6p": 1, "the rest": 2}, "shares_of_the_highest_filled_state_percent": {"V 3d": 46, "Cl 3p": 39, "Tl 6s": 12, "Tl 6p": 1, "the rest": 2}, "shares_of_the_lowest_empty_state_percent": {"V 3d": 86, "Cl 3p": 9, "Tl 6p": 2, "the rest": 2}}, "structure": {"cell": {"a": 6.58, "b": 11.393, "c": 13.36, "beta": 90.69}, "sites": [["Tl", "4a", 0, 0, 0], ["Cd", "4e", 0, 0.3335, 0.25], ["V", "4e", 0, 0.6681, 0.25], ["Cl", "8f", 0.1192, 0.4873, 0.8578], ["Cl", "8f", 0.1684, 0.1945, 0.8566], ["Cl", "8f", 0.2048, 0.1794, 0.3548]], "relaxed_in": "r²SCAN+U+rVV10 (U = 1 eV on V)", "starting_structure": "a calculated one from the Alexandria database"}, "ground_state": {"method": "r²SCAN+U+rVV10", "program": "our DFT code", "energy_above_hull_meV_per_atom": 36, "magnetic_order": "antiferromagnetic"}, "notes_on_the_results": {"notes": ["Part of Tl 6p lies far down, among the s bands, which pull its lower mark down to −14.8 eV, and can pull its centre too, which comes out at −5.64 eV, so neither is given as a value.", "The remaining notes are on the crystal's structure and ground state.", "The crystal's relaxation began in space group P-31c with 18 atoms in the primitive cell, and didn't keep that symmetry.", "The electrons with a U may settle in several states, and this is the lowest that a search found in this cell."]}, "run_times": {"this_property": ["Our DFT code, r²SCAN+U+rVV10 single point with density of states (36 atoms, 36 k-points, 225-point k-mesh for the density of states, spin-polarised): 6.5 min on 16 vCPUs (Intel Xeon)."]}}